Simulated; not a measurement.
{"formula": "MgHgCd2S4", "space_group": "I-42m", "property": "point defect", "of": {"defect": "Li on Mg's site"}, "method": {"name": "HSE06 supercell at one k-point, with the atoms held where r²SCAN+rVV10 left them after a search in PBEsol, and corrected for its size", "program": "VASP 6.6.1, with our DFT code for the band gap and the permittivities, and pydefect 0.10.1 for the correction", "known_error": "Only two deep acceptors' levels were checked, which were 0.06 and 0.13 eV deeper than measured."}, "notes": ["Charges from +3 to −1 were calculated, in a supercell of 48 atoms whose images lie 10.9 Å apart. There, at one mean-value k-point, away from Γ, VASP relaxed 14 defect structures with PBEsol, and then, with r²SCAN+rVV10, the best at each charge that the defect held. A relaxation stops, often at its first step in the second functional, once it is predicted to gain under 4 meV more in the first or 8 meV in the second, and that gain is counted. One that runs out of steps may have up to 50 meV left. The size correction (after Kumagai and Oba) uses a static permittivity of 9.7 to 10.7 by axis.", "VASP then ran HSE06 on four of the defect's structures and on the perfect cell, with the atoms held. Those are the states that were stable in r²SCAN or might become so, and the hybrid hasn't tested any other charge. The valence-band top is the perfect cell's highest level, moved by r²SCAN's step from its k-point to the true top, and the gap of 2.2 eV is HSE06's by our DFT code. These values leave out spin–orbit coupling, which hardly changes the ground state's gap.", "This Li has no valence electron left to give once the defect's charge is −1, so at +1 the further holes are on the host's atoms, some of which may have formed a new bond. Only the nearest neighbours are listed, so longer bonds may be left out.", "The remaining notes are on the crystal's structure and ground state.", "The gap in r²SCAN+rVV10 is typically 20 to 30% too narrow, by our tests."], "structure": {"cell": {"a": 5.8, "c": 11.644}, "sites": [["Mg", "2a", 0, 0, 0], ["Hg", "2b", 0, 0, 0.5], ["Cd", "4d", 0, 0.5, 0.25], ["S", "8i", 0.2409, 0.2409, 0.1227]], "relaxed_in": "r²SCAN+rVV10", "starting_structure": "a calculated one from the Alexandria database"}, "values": {"host_band_gap_eV": 2.21, "stable_charges": [1, -1], "transition_levels": [{"charges": "+1/-1", "above_valence_band_eV": 0.78, "below_conduction_band_eV": 1.43}]}, "ground_state": {"method": "r²SCAN+rVV10", "program": "our DFT code", "energy_above_hull_meV_per_atom": 29, "magnetic_order": "none"}, "notes_on_the_results": {"notes": ["As the Fermi level rises through the gap, the defect's charge goes from +1 to −1. (+1/−1) lies 0.78 eV above the valence-band top and 1.43 eV below the conduction-band bottom. It takes more than one electron at once (negative U), and there the charge 0 lies 0.62 eV higher.", "Counting from the valence-band top, the study from r²SCAN+rVV10's energies, in the same gap, has (+1/−1) at 0.62 eV.", "At a charge of −1, it has 4 S at 2.39 Å, where Mg had 4 S at 2.44 Å. At a charge of +1, it has 4 S at 2.29 to 2.41 Å, where Mg had 4 S at 2.44 Å, and lies 0.4 Å off the site, and 2 S atoms have moved 1.0 Å off their sites."]}, "run_times": {"this_property": ["Our DFT code, r²SCAN single point, 2 runs (8 atoms): 6 s (75 k-points) and 14 s (200 k-points) on 4 vCPUs (Intel Xeon 6975P-C).", "Our DFT code, r²SCAN single point with band energies, 3 runs (8 atoms): from 8 s (75 k-points, bands at 3 k-points) to 12 s (75 k-points, bands at 49 k-points) on 4 vCPUs, summing to 30 s.", "Our DFT code, HSE06 single point (8 atoms, 75 k-points): 26 s on 16 vCPUs (AMD EPYC).", "Our DFT code, r²SCAN DFPT Γ-point phonons, permittivity and Born charges with their ground state (8 atoms, 75 k-points, further k-points of its own for the field's response): 33 s on 16 vCPUs (AMD EPYC).", "pydefect, finite-size charge corrections, 23 runs: 2 to 4 s each on 4 vCPUs (AMD EPYC), summing to 66 s.", "Its runs, timed or not, include those on the perfect crystal, and the semilocal search for the defect's structures."]}}